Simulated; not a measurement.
{"material": "amorphous Ga₅₄In₂₆Zn₂₀ oxide", "nominal_atomic_percent": {"Ga": 22.5, "In": 10.83, "O": 58.33, "Zn": 8.33}, "how_its_cells_were_made": "The learned potential PET-MAD-S 1.6 cooled 6 melts of about 102 atoms (starting temperature 3000 to 3300 K) at 67 to 73 K/ps, with its pressure corrected to DFT's, to 45% of their starting temperature, and then to 300 K in a few ps. VASP, in r²SCAN+rVV10 without spin, then relaxed each glass's atoms and volume at 0 K. Springs kept the hot anions from pairing. So fast a quench leaves more disorder than a real glass has, and the composition may really crystallise or unmix.", "cell": "Number 1 of 6. One cell's values scatter about the glass's.", "atoms_in_the_cell": {"Ga": 23, "In": 11, "O": 59, "Zn": 8}, "structure": {"method": "A learned potential's quench, last relaxed in r²SCAN+rVV10 by our DFT code.", "cubic_cell_side_angstrom": 10.736, "positions_angstrom": {"Ga": [[1.93, 4.35, 7.72], [10.04, 10.72, 9.93], [4.07, 2.78, 3.31], [6.51, 3.79, 1.65], [0.71, 6.85, 2.86], [8.75, 7.61, 4.04], [0.02, 4.79, 5.15], [0.96, 10.35, 6.88], [8.31, 9.79, 1.51], [3.64, 7.08, 8.26], [8.21, 5.19, 6.28], [10.15, 7.51, 7.48], [0.14, 2.92, 10.2], [6.12, 2.32, 5.58], [3.0, 3.59, 0.76], [10.2, 10.05, 4.17], [9.59, 7.45, 0.06], [4.52, 5.74, 10.65], [9.53, 4.64, 1.99], [2.6, 9.53, 3.35], [3.35, 8.02, 0.86], [8.39, 1.84, 3.03], [7.68, 9.61, 6.44]], "In": [[6.81, 0.59, 8.69], [2.62, 2.33, 5.59], [4.92, 2.87, 8.8], [9.57, 2.02, 6.79], [4.38, 10.23, 6.78], [7.77, 4.79, 9.72], [6.9, 7.57, 8.67], [2.19, 7.37, 5.83], [4.68, 0.3, 0.84], [5.92, 10.69, 3.69], [0.74, 1.64, 2.3]], "O": [[5.76, 3.61, 3.25], [10.15, 5.51, 3.53], [3.26, 8.98, 5.0], [7.07, 2.83, 9.05], [5.07, 7.41, 0.72], [5.47, 1.43, 7.12], [8.07, 8.08, 2.36], [3.25, 8.85, 7.93], [10.55, 7.17, 9.24], [3.54, 3.51, 7.27], [7.68, 6.45, 4.99], [2.28, 7.91, 2.37], [8.6, 9.3, 4.88], [4.3, 6.78, 6.35], [9.92, 1.96, 8.84], [2.1, 6.18, 7.61], [9.84, 2.93, 2.85], [0.58, 10.21, 8.71], [2.54, 0.57, 6.76], [3.65, 4.12, 4.64], [10.63, 0.54, 5.68], [5.18, 6.36, 8.92], [7.74, 5.72, 7.94], [8.12, 0.55, 7.07], [3.53, 5.17, 1.53], [3.61, 4.13, 9.83], [0.05, 1.2, 0.36], [9.22, 0.2, 2.74], [1.08, 10.52, 3.3], [5.25, 6.64, 3.47], [2.24, 2.29, 3.54], [3.09, 9.74, 0.27], [10.06, 6.05, 6.36], [1.24, 3.33, 0.98], [0.62, 8.57, 6.5], [10.67, 6.28, 1.13], [9.14, 3.7, 5.66], [6.02, 4.59, 0.12], [8.19, 0.16, 10.23], [9.31, 3.91, 0.16], [9.78, 9.22, 0.45], [7.72, 5.15, 2.2], [7.4, 2.21, 1.51], [5.96, 9.52, 5.42], [4.13, 10.26, 2.71], [6.16, 9.41, 7.96], [7.33, 1.42, 4.46], [4.12, 2.29, 1.47], [10.5, 8.18, 3.72], [0.87, 4.27, 9.17], [1.73, 6.06, 4.3], [2.82, 6.93, 10.15], [4.65, 1.53, 4.65], [1.01, 3.6, 6.23], [6.41, 4.11, 5.95], [7.86, 6.89, 10.46], [6.55, 10.33, 1.73], [8.54, 8.4, 7.6], [4.96, 0.95, 9.68]], "Zn": [[8.27, 2.1, 10.54], [5.1, 7.84, 4.91], [6.51, 5.22, 4.03], [1.13, 5.98, 10.05], [2.25, 9.65, 9.37], [3.52, 5.67, 3.39], [4.6, 4.89, 6.16], [6.58, 7.01, 1.79]]}}, "density": {"method": "The volume that VASP's r²SCAN+rVV10 gave after the learned potential's quench.", "known_error": "It was 4% from the measured density (root mean square) in 45 oxide glasses and dense films.", "g_per_cm3": 5.81}, "thermal_conductivity": {"method": "Calculated by the harmonic theory of Allen and Feldman, in r²SCAN+rVV10 without spin, by our plane-wave PAW DFT code. That relaxed the cell's atoms again at its volume, to 0.003 eV/Å, and found its force constants by perturbation theory, at 500 eV and Γ. They were interpolated to 4×4×4 wavevectors, with the long-ranged forces of the Born charges. A mode's diffusivity sums its couplings to the others by the heat flux, and we gave that sum's delta function a Gaussian's standard deviation of 1 meV, which is four spacings of the lower half of the modes. The modes have Bose–Einstein statistics, and the structure is frozen at every temperature. Anharmonicity, the long free paths of sound waves, any electrons' heat and a film's interfaces are left out.", "known_error": "It usually reads low, and it failed its check on films. For about 55 bulk oxide glasses at room temperature, it gave a median 0.8 of the measured value, and 0.65 to 1.1 for eight in ten. About a quarter of those were measured as diffusivities, which we multiplied by our own heat capacities. For 19 oxide and nitride films the median was 0.8 too, but that range was 0.5 to 1.6, and it predicted the changes between one laboratory's films no better than assuming none. In–Zn and In–Ga–Zn oxides read 0.45 to 0.75, and no oxide of Hf or Zr could be checked. Other temperatures are nearly unchecked, and the cold values can be much lower still, as Si₃N₄'s was at 100 K.", "at_300_k_w_per_m_k": 0.8, "along_x_y_and_z_at_300_k_w_per_m_k": [0.755, 0.801, 0.843], "by_temperature_w_per_m_k": {"100 K": 0.458, "150 K": 0.598, "200 K": 0.691, "250 K": 0.755, "300 K": 0.8, "400 K": 0.854, "500 K": 0.884, "600 K": 0.902}}, "dielectric_response": {"method": "Perturbation theory in r²SCAN+rVV10 by our DFT code, on a shifted 2×2×2 mesh, with the ions' part from the harmonic modes at Γ. One soft mode can dominate that part in a cell.", "known_error": "These weren't themselves checked against measurements. In 356 oxide cells both constants were a median 2% above those of a method in VASP, whose static constant erred by about 25% against measured oxides. That one was 1.6 to 1.8 times too high for five of nine films with much La or Zr, and only 0.4 to 0.6 of the four highest measured constants, those of Nb₂O₅, SrTa₂O₆, LaLuO₃ and a bismuth borate.", "electronic_dielectric_constant": 3.96, "static_dielectric_constant": 15.3, "mean_born_charges_e": {"Ga": 2.96, "In": 3.23, "O": -2.04, "Zn": 2.11}}, "run_times": ["r²SCAN+rVV10 relaxation, perturbation theory with a field and Allen–Feldman sums in our DFT code (101 atoms): 592 s on 16 vCPUs (AMD EPYC)."]}